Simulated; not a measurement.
{"formula": "CdCO3", "space_group": "R-3c", "property": "an error bar on a formation energy", "method": {"name": "BEEF-vdW's ensemble, starting from the crystal as relaxed in r²SCAN", "program": "VASP 6.6.1", "settings": {"compare": "elements"}, "run_in": "BEEF-vdW", "as_run": ["Energies in BEEF-vdW, by VASP. Each spread is one standard deviation over its ensemble of functionals, with the structures and densities held.", "The crystal was relaxed again in BEEF-vdW, and its volume grew by 6.1%."], "by_quantity": ["formation energy: BEEF-vdW, with its ensemble's spread"], "in_general": "The crystal, its elements and competing phases are relaxed in BEEF-vdW, a trained functional with an ensemble of variants (Wellendorff et al., 2012). Of our 124 nonmagnetic compounds, 65% had a measured enthalpy within one spread. BEEF-vdW's formation enthalpies were 0.18 eV per atom too shallow for insulators, 0.12 for carbides, nitrides and borides, and about right for intermetallics. The spread misses errors that all variants share, as in NiO. VASP gives the energies, their parts, forces and stresses, and ASE makes the ensemble's members from the parts. Our own scripts step the structures to their minima, take differences between phases, and work out the members' spread and shares."}, "notes": ["Energies in BEEF-vdW, by VASP. Each spread is one standard deviation over its ensemble of functionals, with the structures and densities held.", "It wasn't set against any competing phase."], "values": {"formation_energy_in_BEEF-vdW_in_eV_per_atom": -1.37, "spread_of_the_formation_energy_over_BEEF-vdW's_ensemble_in_eV_per_atom": 0.142}, "structure": {"cell": {"a": 4.944, "c": 16.293}, "sites": [["Cd", "6b", 0, 0, 0], ["C", "6a", 0, 0, 0.25], ["O", "18e", 0.2601, 0, 0.25]], "relaxed_in": "r²SCAN", "starting_structure": "a measured one from the Crystallography Open Database"}, "notes_on_the_results": {"notes": ["The crystal was relaxed again in BEEF-vdW, and its volume grew by 6.1%.", "Formation energy: −1.370 eV per atom, with a spread of 0.142, from hcp Cd (space group P6_3/mmc), graphite (space group P6_3/mmc) and O₂ molecules."], "on_the_method": {"uncertainty_of_the_calculation": {"formation energy": "0.14 eV per atom"}}}, "run_times": {"this_calculation": ["VASP, BEEF-vdW single point, 2 runs (10 atoms): 18 s (50 k-points, light settings) and 52 s (196 k-points) on 16 vCPUs.", "The learned potential PET-OMat, finite-difference Hessian to precondition DFT's relaxation (10 atoms): 5 s on 4 vCPUs (AMD EPYC).", "VASP, BEEF-vdW relaxation (10 atoms, 50 k-points, 4 steps): 64 s on 16 vCPUs (Intel Xeon).", "VASP, BEEF-vdW single point with its error ensemble, 4 runs: from 32 s (4 atoms, 3,872 k-points) to 4.4 min (2 atoms, 1 k-point, spin-polarised) on 16 vCPUs, summing to 6.5 min.", "Together these used 2.3 vCPU-hours."]}}